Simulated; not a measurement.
{"formula": "NaBiMgBr6", "space_group": "P-31c", "property": "spin–orbit splittings at the band edges", "method": {"name": "r²SCAN with spin–orbit coupling", "program": "dft", "known_error": "In our tests on 11 semiconductors with no atom heavier than tellurium, r²SCAN's split-off energies were typically 5% under the measured ones (in Carrier and Wei, arXiv:cond-mat/0403409), while its gaps are usually too narrow, and its spin splittings have had only one test against measurement (Sakano et al., arXiv:1205.3005)."}, "notes": ["The bands, and so the gap, were made self-consistent with spin–orbit coupling, with no atom moved.", "The crystal has an inversion, which with time reversal keeps every level twofold, so no band's spins are split.", "Coordinates of k are in the reciprocal axes of the conventional cell.", "The remaining notes are on the crystal's structure and ground state.", "Without spin–orbit coupling, the gap in r²SCAN+rVV10 of a compound of Pb, Bi or Po can be far wider than the real one, as it is in PbTe and Bi₂Te₃.", "With spin–orbit coupling a gap in r²SCAN+rVV10 is usually too narrow, so it needn't be nearer the real one than the gap without."], "values": {"r²SCAN_gap_without_the_coupling_eV": 3.77, "r²SCAN_gap_with_the_coupling_eV": 2.83, "valence_top_at": "near k = (0.29, −0.12, 0.08)", "conduction_bottom_at": "H", "valence_spin_splitting_meV": 0, "valence_spin_splitting_coefficient_α_eV_Å": 0, "conduction_spin_splitting_meV": 0, "conduction_spin_splitting_coefficient_α_eV_Å": 0}, "structure": {"cell": {"a": 7.017, "c": 12.821}, "sites": [["Na", "2b", 0, 0, 0], ["Bi", "2c", "1/3", "2/3", 0.25], ["Mg", "2d", "2/3", "1/3", 0.25], ["Br", "12i", 0.0212, 0.3618, 0.6274]], "relaxed_in": "r²SCAN+rVV10", "starting_structure": "a calculated one from the Alexandria database"}, "ground_state": {"method": "r²SCAN+rVV10", "program": "dft", "energy_above_hull_meV_per_atom": 12, "magnetic_order": "none"}, "notes_on_the_results": {"notes": ["Without the coupling, neither edge is a threefold level that lies clear of the other bands, so no split-off energy is given."]}, "run_times": {"this_property": ["r²SCAN single point, 2 runs (18 atoms): 16 s (32 k-points) and 21 s (75 k-points) on 4 vCPUs (Intel Xeon).", "r²SCAN single point with band energies (18 atoms, 32 k-points, bands at 25 k-points): 4 s on 16 vCPUs (AMD EPYC).", "r²SCAN single point with band energies, 2 runs (18 atoms, 32 k-points): 20 s (bands at 6 k-points) and 26 s (bands at 15 k-points) on 4 vCPUs (Intel Xeon).", "r²SCAN+SOC single point with band energies (18 atoms, 32 k-points, with a search for the band edges over many further k-points): 21 s on 16 vCPUs (Intel Xeon).", "Together these used 12 vCPU-minutes."]}}